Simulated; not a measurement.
{"formula": "HfPdGa5", "space_group": "P4/mmm", "property": "orbital make-up of the electronic states", "method": {"name": "r²SCAN, with Löwdin's projections of the states", "program": "our DFT code", "known_error": "In our tests on 61 crystals, our DFT code and VASP agreed within 0.05 eV on a centre and 1 point on a share nine times in ten, but another choice of orbitals often changes a share by 10 to 60% of itself, and typically moves a centre by 0.1 eV, or by 0.3 for an early metal's d and 0.7 for a metal's p."}, "notes": ["Our DFT code projects the states on free atoms' orbitals, made orthogonal by Löwdin's method, and our own script averages over energy, so counts and shares are approximate.", "A shell's centre is the mean energy of the middle 80% of its filled states, over all its element's atoms, and its marks are the means around their 10% and 90% points. Its count includes its share of the bonds, so a formally empty shell has one too.", "Energies are from the Fermi level, and states are counted down to −12 eV, or −17 for Hf 5d, Ga 4s and Ga 4p. A shell may have gaps between its marks, so its centre is a mean and needn't be a level. Weight in a distant band can pull a mark far out, and the centre too.", "Densities of states are of both spins, and are converged to about 5%, except beside narrow peaks and in dips. Those at the Fermi level are averaged over about 0.1 eV, so beside a steep edge they take in its tail.", "The rest of the states lies in shells that aren't named, such as most elements' outer s, or in no orbital, as between the atoms. Most metals' empty p shells aren't projected on, so their neighbours' counts and shares take in part of that weight.", "These states are calculated without spin–orbit coupling, which would split Hf 5d."], "structure": {"cell": {"a": 4.278, "c": 6.549}, "sites": [["Hf", "1a", 0, 0, 0], ["Pd", "1b", 0, 0, 0.5], ["Ga", "1c", 0.5, 0.5, 0], ["Ga", "4i", 0, 0.5, 0.2868]], "relaxed_in": "r²SCAN", "starting_structure": "a calculated one from the Alexandria database"}, "values": {"filled_shells": {"Hf 5d": {"electrons_per_atom": 3.3, "centre_eV": -3.27, "lower_mark_eV": -7.5, "upper_mark_eV": -0.7}, "Pd 4d": {"electrons_per_atom": 9.2, "centre_eV": -4.66, "lower_mark_eV": -6.4, "upper_mark_eV": -2.8}, "Ga 4s": {"electrons_per_atom": 1.1, "centre_eV": -7.05, "lower_mark_eV": -10.4, "upper_mark_eV": -2.1}, "Ga 4p": {"electrons_per_atom": 2.0, "centre_eV": -4.33, "lower_mark_eV": -9.0, "upper_mark_eV": -1.1}}, "states_at_the_fermi_level_per_eV_per_atom": 0.31, "mean_states_per_eV_per_atom_in_ranges_from_the_fermi_level": {"−1.5 to 0 eV": 0.29, "−0.3 to 0 eV": 0.27, "0 to 0.3 eV": 0.37, "0 to 1.5 eV": 0.45}, "shares_at_the_fermi_level_percent": {"Ga 4p": 46, "Hf 5d": 25, "Ga 4s": 18, "Pd 4d": 6, "the rest": 5}, "states_at_the_fermi_level_per_eV_per_atom_of_its_element": {"Hf 5d": 0.54, "Pd 4d": 0.14, "Ga 4s": 0.076, "Ga 4p": 0.2}}, "ground_state": {"method": "r²SCAN", "program": "our DFT code", "energy_above_hull_meV_per_atom": 54, "magnetic_order": "none"}, "notes_on_the_results": {"notes": ["Within 1.5 eV of the Fermi level the density of states, per eV and atom and averaged over about 0.1 eV, is highest (0.64) at +0.90 eV. Within 1.5 eV of the Fermi level it is lowest (0.25) at −0.90 eV."]}, "run_times": {"this_property": ["Our DFT code, r²SCAN single point with density of states (7 atoms, 384 k-points, 2,250-point k-mesh for the density of states): 43 s on 4 vCPUs (Intel Xeon)."]}}